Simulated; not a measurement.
{"subject": "A step of wet etching: the Si–O bond of Si(OH)₃–OH, attacked in water by NH₂OH, by its O, with 3 further water molecules", "context": "The molecule can be a dissolved product of etching. The etchant is met in hydroxylamine strippers. Clusters and etchants are crossed systematically, so this needn't be a workable etch, and one step's rate isn't a film's etch rate.", "cluster_smiles": "O[Si:1](O)(O)[OH:2]", "etchant_smiles": "[OH:3]N", "numbered_atoms": "1 is the centre, 2 leaves it, and 3 or an atom like it attacks. Protons on N, O, S and halogens are free to move, so the names are of the starting forms.", "total_charge": 0, "method": {"search": "A learned potential (OrbMol-v2), with a correction for the solvent that we fitted to DFT, searched at random for the complexes, intermediates and saddles, with protons passing directly or by way of the other molecules. It kept only paths on which the named etchant breaks the named bond, though a water may bind the centre too, and which leave the cluster's other bonds whole. So an attack by another of the molecules, on another bond or on a capping group may be faster. Most of that search ran on a quicker network that we taught to copy the potential, which then refined the lowest. All structures are closed shells, so no path by way of radicals, or of the solid's own electrons and holes, was searched.", "structures_and_vibrations": "B3LYP-D4 in PySCF, in a C-PCM continuum of water with SMD's radii (but at least 2 Å for metals), then converged the lowest candidates, followed each saddle downhill to both its ends by relaxations in short steps, and gave the vibrations, by differences of its forces. Its basis is def2-SVP on H to F, and def2-TZVP on heavier atoms without the main groups' f functions, with diffuse functions on N, chalcogens and halogens. Every structure, vibration and energy here is from DFT or beyond. ", "energies": "Final energies are single points by PySCF, in the def2-TZVPD basis with density fitting, in SMD's continuum of water at 25 °C, with SMD18's radii for Br and I and at least 2 Å for each metal. Elements past Kr have def2's scalar-relativistic core potentials, and there is no other relativity, no spin–orbit coupling and no counterpoise correction. The second continuum is C-PCM, with 1.2 times the van der Waals radii (1.32 Å for H, and at least 2.4 Å for metals) and no surface tensions. The values in a vacuum are on the same structures. There most ions with two or more negative charges don't bind their last electrons, which only the basis holds in. CCSD(T) is a composite estimate of its basis limit in a vacuum, with ωB97M-V's solvation energy added: Hartree–Fock in quadruple zeta, MP2's correlation extrapolated from triple and quadruple zeta (both by PySCF), and Psi4's DLPNO-CCSD(T) less its local MP2 in triple zeta, with its normal cut-offs, but for a tight one on pairs and looser ones on triples. The bases are jun-cc-pV(n+d)Z for H, B to F and Al to Cl, cc-pwCVnZ for the d block, and aug-cc-pwCVnZ less its highest diffuse shell for the heavier p block, with core potentials from Cu on. The d block's outer cores and the heavier p block's d shells are correlated, and other cores are frozen. On 14 small reactions of ours, the local approximation was 0.014 eV (0.6% of their mean size) from canonical CCSD(T) on average, and at most 0.04 eV (3%), and bound every complex a little too weakly.", "charges_and_bond_orders": "Charges, Wiberg's bond orders (both in intrinsic atomic orbitals) and frontier levels are ωB97M-V's in SMD. Atoms are numbered by their lines in that point's own structure, and angles are in degrees.", "free_energies": "A free energy adds to each method's energy the zero-point and thermal terms of a rigid rotor and harmonic oscillator, with Grimme's free-rotor entropy for soft modes, at 1 mol/L. Each state is the lowest arrangement that was found for it, with no symmetry number or entropy of conformers, so values are for one bond. Changes of conformer and of hydrogen bonds, the moves of protons away from an intermediate's centre or within the reactants' and products' complexes, and a metal's uptake of water are all taken to be fast.", "barriers_and_rates": "The barrier is the largest rise in free energy along the path, from the separate reactants, their complex, or any intermediate that is reached before that rise's top. B3LYP-D4, with estimated thermal terms, judges which minima off the path are so reached. But where such a minimum seemed deep enough to raise the barrier, and its way in lay within about 30 kJ/mol of that top, ωB97M-V at 25 °C settles it for all methods. Every method's barrier is along the path that is lowest by ωB97M-V, which needn't be its own lowest. Rates are Eyring's, with no tunnelling or recrossing. The continuum is that of pure water at 25 °C at every temperature, which is a rough stand-in for a hot or concentrated bath, and its own entropy is counted in the energy. Bringing molecules together costs a gas's entropy here, so a barrier from the separate reactants probably grows too fast with temperature, by roughly 15 kJ/mol in 100 K, and these rates give no reliable activation energy."}, "known_errors": "These calculations missed their check against measurements, in every method. On 31 measured rates of molecules in water, ωB97M-V's barriers are 13 kJ/mol (17%) off on average, which is over a hundredfold in rate. It orders 49 of 53 clearly different pairs of molecules' rates rightly, but its differences are about as far off as the measured ones are large. Against 19 etch rates of Si, Ge and their compounds, each taken as one site's barrier, it's 27 kJ/mol (30%) off, and orders only 16 of 21 clear pairs rightly, so it doesn't predict selectivities. Its 22 activation energies are 30 kJ/mol (51%) too low on average. No molecule tested an oxidation, fluoride's attack on Si, or any bond of Si or Ge but Si–O, and nothing tested HfO₂, ZrO₂, a low-k film or any III–V compound but AlN. For Si–O bonds, ωB97M-V's barriers are 13 kJ/mol (19%) too high on average for four methylsiloxanes with H₃O⁺ and OH⁻, but 30 (30%) too low against six etch rates of silica. In our own tests, three new searches in place of the one, with an earlier and less thorough way of following them up, moved 102 barriers by 4 kJ/mol (6%) on average, 13 of them by over 10, and by at most 26. Converging and vibrating the structures again in a triple-zeta basis on every atom moved 21 smaller cases' barriers by 1.2 kJ/mol (1.4%) on average, and by at most 4. The forces leave out the grid's response. Adding it, on a finer grid, moved 34 structures' free energies by 0.3 kJ/mol on average (0.4% of a typical barrier), and by at most 3.", "separate_reactants": {"about": "The zero of every level is the cluster alone at 1 mol/L, and the etchant together with its waters at 1 mol/L, each in the continuum.", "cluster": {"centre": "Si2", "centre's_charge": 1.97, "centre's_neighbours": [{"atoms": "Si2–O5", "group": "OH, which leaves", "length_ang": 1.635, "bond_order": 0.75, "charge": -0.92, "hydrogen_bonds_accepted": 0}, {"atoms": "Si2–O1", "group": "OH", "length_ang": 1.635, "bond_order": 0.75, "charge": -0.92, "hydrogen_bonds_accepted": 0, "angle_from_the_leaving_atom": 114}, {"atoms": "Si2–O3", "group": "OH", "length_ang": 1.635, "bond_order": 0.75, "charge": -0.92, "hydrogen_bonds_accepted": 0, "angle_from_the_leaving_atom": 101}, {"atoms": "Si2–O4", "group": "OH", "length_ang": 1.635, "bond_order": 0.75, "charge": -0.92, "hydrogen_bonds_accepted": 0, "angle_from_the_leaving_atom": 114}], "highest_filled_eV": -11.397, "lowest_empty_eV": 0.559}, "etchant_with_its_waters": {"molecules": "H₃NO + 3 H₂O", "highest_filled_eV": -10.059}}, "mechanism": "associative: the centre takes a new group, and the bond breaks afterwards", "lowest_path_found": [{"point": "the reactants' complex", "molecules": "SiH₄O₄ + H₃NO + 3 H₂O", "free_energy_at_25_C_kJ_per_mol": {"ωB97M-V": 22.6, "PBE0-D3(BJ)": 13.7, "r²SCAN-D4": 9.8, "LC-ωPBE-D3(BJ)": 21.2, "CCSD(T)": 26.4, "ωB97M-V in C-PCM": 25.5}, "energy_without_thermal_terms_by_ωB97M-V_kJ_per_mol": -44.2, "centre": "Si2", "centre's_charge": 1.93, "centre's_neighbours": [{"atoms": "Si2–O5", "group": "OH, which leaves", "length_ang": 1.641, "bond_order": 0.74, "charge": -0.92, "hydrogen_bonds_accepted": 0}, {"atoms": "Si2–O1", "group": "OH", "length_ang": 1.647, "bond_order": 0.72, "charge": -0.93, "hydrogen_bonds_accepted": 1, "angle_from_the_leaving_atom": 109}, {"atoms": "Si2–O3", "group": "OH", "length_ang": 1.628, "bond_order": 0.78, "charge": -0.96, "hydrogen_bonds_accepted": 0, "angle_from_the_leaving_atom": 106}, {"atoms": "Si2–O4", "group": "OH", "length_ang": 1.632, "bond_order": 0.76, "charge": -0.95, "hydrogen_bonds_accepted": 0, "angle_from_the_leaving_atom": 108}]}, {"point": "saddle 1", "what": "Between the two ends of its descents, Si2–O6 forms.", "unstable_mode_per_cm": "150i", "that_mode_mostly_changes": ["Si2–O6"], "free_energy_at_25_C_kJ_per_mol": {"ωB97M-V": 49.3, "PBE0-D3(BJ)": 50.2, "r²SCAN-D4": 44.9, "LC-ωPBE-D3(BJ)": 52.4, "CCSD(T)": 54.2, "ωB97M-V in C-PCM": 53.3}, "energy_without_thermal_terms_by_ωB97M-V_kJ_per_mol": -16.2, "centre": "Si2", "centre's_charge": 1.89, "centre's_neighbours": [{"atoms": "Si2–O5", "group": "OH, which leaves", "length_ang": 1.639, "bond_order": 0.76, "charge": -0.93, "hydrogen_bonds_accepted": 0}, {"atoms": "Si2–O1", "group": "OH", "length_ang": 1.683, "bond_order": 0.67, "charge": -0.94, "hydrogen_bonds_accepted": 0, "angle_from_the_leaving_atom": 96}, {"atoms": "Si2–O3", "group": "OH", "length_ang": 1.656, "bond_order": 0.72, "charge": -0.93, "hydrogen_bonds_accepted": 0, "angle_from_the_leaving_atom": 120}, {"atoms": "Si2–O4", "group": "OH", "length_ang": 1.667, "bond_order": 0.69, "charge": -0.91, "hydrogen_bonds_accepted": 0, "angle_from_the_leaving_atom": 118}, {"atoms": "Si2–O6", "group": "O(N)", "length_ang": 2.309, "bond_order": 0.22, "charge": -0.65, "hydrogen_bonds_accepted": 1, "angle_from_the_leaving_atom": 86}]}, {"point": "intermediate 1", "what": "an adduct", "molecules": "SiH₇NO₅ + 3 H₂O", "free_energy_at_25_C_kJ_per_mol": {"ωB97M-V": 38.9, "PBE0-D3(BJ)": 40.1, "r²SCAN-D4": 33.2, "LC-ωPBE-D3(BJ)": 39.6, "CCSD(T)": 41.0, "ωB97M-V in C-PCM": 40.7}, "energy_without_thermal_terms_by_ωB97M-V_kJ_per_mol": -29.1, "centre": "Si2", "centre's_charge": 1.87, "centre's_neighbours": [{"atoms": "Si2–O5", "group": "OH, which leaves", "length_ang": 1.745, "bond_order": 0.58, "charge": -0.91, "hydrogen_bonds_accepted": 1}, {"atoms": "Si2–O1", "group": "OH", "length_ang": 1.684, "bond_order": 0.68, "charge": -0.92, "hydrogen_bonds_accepted": 0, "angle_from_the_leaving_atom": 91}, {"atoms": "Si2–O3", "group": "OH", "length_ang": 1.678, "bond_order": 0.69, "charge": -0.93, "hydrogen_bonds_accepted": 0, "angle_from_the_leaving_atom": 92}, {"atoms": "Si2–O4", "group": "OH", "length_ang": 1.679, "bond_order": 0.68, "charge": -0.9, "hydrogen_bonds_accepted": 1, "angle_from_the_leaving_atom": 97}, {"atoms": "Si2–O6", "group": "O(N)", "length_ang": 1.868, "bond_order": 0.45, "charge": -0.64, "hydrogen_bonds_accepted": 0, "angle_from_the_leaving_atom": 173}]}, {"point": "saddle 2", "what": "Between the two ends of its descents, H14 moves from N7 to O5.", "unstable_mode_per_cm": "816i", "that_mode_mostly_changes": ["N7–H14", "O5–H14"], "free_energy_at_25_C_kJ_per_mol": {"ωB97M-V": 75.1, "PBE0-D3(BJ)": 70.5, "r²SCAN-D4": 62.6, "LC-ωPBE-D3(BJ)": 73.8, "CCSD(T)": 78.6, "ωB97M-V in C-PCM": 77.7}, "energy_without_thermal_terms_by_ωB97M-V_kJ_per_mol": 14.3, "centre": "Si2", "centre's_charge": 1.88, "centre's_neighbours": [{"atoms": "Si2–O5", "group": "OH₂, which leaves", "length_ang": 1.866, "bond_order": 0.45, "charge": -0.8, "hydrogen_bonds_accepted": 0}, {"atoms": "Si2–O1", "group": "OH", "length_ang": 1.714, "bond_order": 0.62, "charge": -0.95, "hydrogen_bonds_accepted": 0, "angle_from_the_leaving_atom": 176}, {"atoms": "Si2–O3", "group": "OH", "length_ang": 1.674, "bond_order": 0.71, "charge": -0.92, "hydrogen_bonds_accepted": 0, "angle_from_the_leaving_atom": 89}, {"atoms": "Si2–O4", "group": "OH", "length_ang": 1.685, "bond_order": 0.66, "charge": -0.89, "hydrogen_bonds_accepted": 1, "angle_from_the_leaving_atom": 88}, {"atoms": "Si2–O6", "group": "O(N)", "length_ang": 1.733, "bond_order": 0.62, "charge": -0.65, "hydrogen_bonds_accepted": 0, "angle_from_the_leaving_atom": 87}], "other_changing_bonds": [{"atoms": "O5–H14", "length_ang": 1.162, "bond_order": 0.46}, {"atoms": "N7–H14", "length_ang": 1.327, "bond_order": 0.39}]}, {"point": "intermediate 2", "what": "an adduct", "molecules": "SiH₇NO₅ + 3 H₂O", "free_energy_at_25_C_kJ_per_mol": {"ωB97M-V": 69.7, "PBE0-D3(BJ)": 69.8, "r²SCAN-D4": 63.6, "LC-ωPBE-D3(BJ)": 72.4, "CCSD(T)": 72.3, "ωB97M-V in C-PCM": 71.6}, "energy_without_thermal_terms_by_ωB97M-V_kJ_per_mol": 1.2, "note": "It's the same molecule as intermediate 3, but for its conformer and any protons away from the centre, with a like group named as the one that leaves. So no saddle need be crossed between them.", "centre": "Si2", "centre's_charge": 1.88, "centre's_neighbours": [{"atoms": "Si2–O5", "group": "OH₂, which leaves", "length_ang": 1.909, "bond_order": 0.38, "charge": -0.7, "hydrogen_bonds_accepted": 0}, {"atoms": "Si2–O1", "group": "OH", "length_ang": 1.666, "bond_order": 0.71, "charge": -0.9, "hydrogen_bonds_accepted": 1, "angle_from_the_leaving_atom": 86}, {"atoms": "Si2–O3", "group": "OH", "length_ang": 1.666, "bond_order": 0.71, "charge": -0.92, "hydrogen_bonds_accepted": 0, "angle_from_the_leaving_atom": 84}, {"atoms": "Si2–O4", "group": "OH", "length_ang": 1.682, "bond_order": 0.67, "charge": -0.89, "hydrogen_bonds_accepted": 1, "angle_from_the_leaving_atom": 88}, {"atoms": "Si2–O6", "group": "O(N)", "length_ang": 1.762, "bond_order": 0.57, "charge": -0.69, "hydrogen_bonds_accepted": 0, "angle_from_the_leaving_atom": 176}]}, {"point": "saddle 3", "what": "Between the two ends of its descents, Si2–O5 breaks.", "unstable_mode_per_cm": "110i", "that_mode_mostly_changes": ["Si2–O5"], "free_energy_at_25_C_kJ_per_mol": {"ωB97M-V": 69.1, "PBE0-D3(BJ)": 73.4, "r²SCAN-D4": 65.1, "LC-ωPBE-D3(BJ)": 75.2, "CCSD(T)": 73.2, "ωB97M-V in C-PCM": 71.7}, "energy_without_thermal_terms_by_ωB97M-V_kJ_per_mol": 5.8, "note": "By ωB97M-V, with the thermal terms, it lies under a neighbouring minimum, and so is no barrier from that side.", "centre": "Si2", "centre's_charge": 1.89, "centre's_neighbours": [{"atoms": "Si2–O5", "group": "OH₂, which leaves", "length_ang": 2.2, "bond_order": 0.24, "charge": -0.73, "hydrogen_bonds_accepted": 0}, {"atoms": "Si2–O1", "group": "OH", "length_ang": 1.654, "bond_order": 0.72, "charge": -0.9, "hydrogen_bonds_accepted": 1, "angle_from_the_leaving_atom": 83}, {"atoms": "Si2–O3", "group": "OH", "length_ang": 1.651, "bond_order": 0.73, "charge": -0.91, "hydrogen_bonds_accepted": 0, "angle_from_the_leaving_atom": 83}, {"atoms": "Si2–O4", "group": "OH", "length_ang": 1.652, "bond_order": 0.72, "charge": -0.92, "hydrogen_bonds_accepted": 0, "angle_from_the_leaving_atom": 79}, {"atoms": "Si2–O6", "group": "O(N)", "length_ang": 1.71, "bond_order": 0.62, "charge": -0.68, "hydrogen_bonds_accepted": 0, "angle_from_the_leaving_atom": 173}]}, {"point": "the products' complex", "molecules": "SiH₅NO₄ + 4 H₂O", "free_energy_at_25_C_kJ_per_mol": {"ωB97M-V": 26.2, "PBE0-D3(BJ)": 24.6, "r²SCAN-D4": 20.4, "LC-ωPBE-D3(BJ)": 31.3, "CCSD(T)": 28.3, "ωB97M-V in C-PCM": 27.1}, "energy_without_thermal_terms_by_ωB97M-V_kJ_per_mol": -33.4, "centre": "Si2", "centre's_charge": 1.95, "centre's_neighbours": [{"atoms": "Si2–O5", "group": "OH₂, which leaves", "length_ang": 3.924, "bond_order": 0, "charge": -0.8, "hydrogen_bonds_accepted": 1}, {"atoms": "Si2–O1", "group": "OH", "length_ang": 1.623, "bond_order": 0.78, "charge": -0.94, "hydrogen_bonds_accepted": 0}, {"atoms": "Si2–O3", "group": "OH", "length_ang": 1.636, "bond_order": 0.74, "charge": -0.92, "hydrogen_bonds_accepted": 0}, {"atoms": "Si2–O4", "group": "OH", "length_ang": 1.621, "bond_order": 0.79, "charge": -0.94, "hydrogen_bonds_accepted": 0}, {"atoms": "Si2–O6", "group": "O(N)", "length_ang": 1.666, "bond_order": 0.66, "charge": -0.67, "hydrogen_bonds_accepted": 0}]}], "barrier": {"at_25_C_kJ_per_mol": {"ωB97M-V": 75.1, "PBE0-D3(BJ)": 73.4, "r²SCAN-D4": 65.1, "LC-ωPBE-D3(BJ)": 75.2, "CCSD(T)": 78.6, "ωB97M-V in C-PCM": 77.7}, "range_over_the_methods_kJ_per_mol": 13.5, "that_range_as_percent_of_ωB97M-V's_barrier": 18, "by_ωB97M-V_it_runs": "from the separate reactants to saddle 2", "its_parts_by_ωB97M-V_kJ_per_mol": {"energy_in_a_vacuum": 0.6, "the_continuum": 13.7, "zero_point_energy": 5.3, "thermal_enthalpy": -3.5, "minus_T_times_entropy": 59.0}, "the_same_rise_by_the_structures'_B3LYP-D4_kJ_per_mol": 79.8}, "rates": [{"celsius": 25, "barrier_by_ωB97M-V_kJ_per_mol": 75.1, "log10_of_the_rate_per_second_with_1_mol_per_L_of_etchant": {"ωB97M-V": -0.4, "PBE0-D3(BJ)": -0.1, "r²SCAN-D4": 1.4, "LC-ωPBE-D3(BJ)": -0.4, "CCSD(T)": -1.0, "ωB97M-V in C-PCM": -0.8}, "log10_of_the_dilute_rate_constant_from_the_separate_reactants_by_ωB97M-V_L_per_mol_s": -0.4}, {"celsius": 80, "barrier_by_ωB97M-V_kJ_per_mol": 86.2, "log10_of_the_rate_per_second_with_1_mol_per_L_of_etchant": {"ωB97M-V": 0.1, "PBE0-D3(BJ)": 0.5, "r²SCAN-D4": 1.7, "LC-ωPBE-D3(BJ)": 0.2, "CCSD(T)": -0.4, "ωB97M-V in C-PCM": -0.3}}], "another_path": {"mechanism": "associative: the centre takes a new group, and the bond breaks afterwards", "points": ["the reactants' complex", "saddle 1", "intermediate 1", {"point": "saddle 4", "what": "Between the two ends of its descents, H15 moves from N7 to O3.", "unstable_mode_per_cm": "933i", "that_mode_mostly_changes": ["N7–H15", "O3–H15"], "free_energy_at_25_C_kJ_per_mol": {"ωB97M-V": 76.6, "PBE0-D3(BJ)": 71.1, "r²SCAN-D4": 62.5, "LC-ωPBE-D3(BJ)": 73.9, "CCSD(T)": 80.6, "ωB97M-V in C-PCM": 76.9}, "energy_without_thermal_terms_by_ωB97M-V_kJ_per_mol": 16.8, "centre": "Si2", "centre's_charge": 1.87, "centre's_neighbours": [{"atoms": "Si2–O5", "group": "OH, which leaves", "length_ang": 1.669, "bond_order": 0.72, "charge": -0.93, "hydrogen_bonds_accepted": 0}, {"atoms": "Si2–O1", "group": "OH", "length_ang": 1.684, "bond_order": 0.66, "charge": -0.88, "hydrogen_bonds_accepted": 1, "angle_from_the_leaving_atom": 121}, {"atoms": "Si2–O3", "group": "OH₂", "length_ang": 1.857, "bond_order": 0.46, "charge": -0.81, "hydrogen_bonds_accepted": 0, "angle_from_the_leaving_atom": 93}, {"atoms": "Si2–O4", "group": "OH", "length_ang": 1.717, "bond_order": 0.62, "charge": -0.95, "hydrogen_bonds_accepted": 0, "angle_from_the_leaving_atom": 95}, {"atoms": "Si2–O6", "group": "O(N)", "length_ang": 1.746, "bond_order": 0.6, "charge": -0.64, "hydrogen_bonds_accepted": 0, "angle_from_the_leaving_atom": 118}], "other_changing_bonds": [{"atoms": "O3–H15", "length_ang": 1.195, "bond_order": 0.43}, {"atoms": "N7–H15", "length_ang": 1.288, "bond_order": 0.42}]}, {"point": "intermediate 3", "what": "an adduct", "molecules": "SiH₇NO₅ + 3 H₂O", "free_energy_at_25_C_kJ_per_mol": {"ωB97M-V": 65.8, "PBE0-D3(BJ)": 68.0, "r²SCAN-D4": 62.2, "LC-ωPBE-D3(BJ)": 67.8, "CCSD(T)": 68.1, "ωB97M-V in C-PCM": 69.6}, "energy_without_thermal_terms_by_ωB97M-V_kJ_per_mol": 2.7, "note": "It's the same molecule as intermediate 2, but for its conformer and any protons away from the centre, with a like group named as the one that leaves. So no saddle need be crossed between them.", "centre": "Si2", "centre's_charge": 1.87, "centre's_neighbours": [{"atoms": "Si2–O5", "group": "OH, which leaves", "length_ang": 1.674, "bond_order": 0.69, "charge": -0.91, "hydrogen_bonds_accepted": 1}, {"atoms": "Si2–O1", "group": "OH", "length_ang": 1.669, "bond_order": 0.7, "charge": -0.92, "hydrogen_bonds_accepted": 0, "angle_from_the_leaving_atom": 122}, {"atoms": "Si2–O3", "group": "OH₂", "length_ang": 1.891, "bond_order": 0.39, "charge": -0.72, "hydrogen_bonds_accepted": 0, "angle_from_the_leaving_atom": 88}, {"atoms": "Si2–O4", "group": "OH", "length_ang": 1.672, "bond_order": 0.7, "charge": -0.93, "hydrogen_bonds_accepted": 0, "angle_from_the_leaving_atom": 118}, {"atoms": "Si2–O6", "group": "O(N)", "length_ang": 1.775, "bond_order": 0.56, "charge": -0.69, "hydrogen_bonds_accepted": 0, "angle_from_the_leaving_atom": 94}], "imaginary_modes_counted_as_real_per_cm": ["108i"]}, "intermediate 2", "saddle 3", "the products' complex"], "barrier_at_25_C_kJ_per_mol": {"ωB97M-V": 76.6, "PBE0-D3(BJ)": 73.4, "r²SCAN-D4": 65.1, "LC-ωPBE-D3(BJ)": 75.2, "CCSD(T)": 80.6, "ωB97M-V in C-PCM": 76.9}}, "net_reaction": {"about": "That bond's reaction with the neutral reagent, between separate molecules in the continuum with no explicit water, each at 1 mol/L but for water, which is pure. Against eight measured equilibria, ωB97M-V's net reactions are 28 kJ/mol (109%) too favourable for the four in which HF replaces a borate's OH, and 6 (47%) off on average for the rest.", "smiles": "NO + O[Si](O)(O)O >> NO[Si](O)(O)O + O", "free_energy_at_25_C_kJ_per_mol": {"ωB97M-V": 14.0, "PBE0-D3(BJ)": 15.6, "r²SCAN-D4": 13.9, "LC-ωPBE-D3(BJ)": 15.7, "CCSD(T)": 12.8, "ωB97M-V in C-PCM": 16.9}, "energy_without_thermal_terms_by_ωB97M-V_kJ_per_mol": 3.4}, "other_saddles_or_held_points": {"about": "These are the structures' own B3LYP-D4 energies, with no thermal terms, above the reactants' complex. None is on the paths above.", "list": [{"between": ["the products' complex", "intermediate 1"], "is_a_saddle": true, "energy_kJ_per_mol": 86.7, "changing_bonds_ang": ["Si–O 1.93", "O–H 1.16", "N–H 1.32"]}]}, "starts_in_the_search": 9946, "doubts": ["Some of these results are doubtful; see the notes after them."], "series": ["Si–OH, with OH or OSiH₃ on the centre, in which what changes is the number of OSiH₃ groups on the centre", "Si–OH, with OH or F on the centre, in which what changes is the number of F groups on the centre", "Si(OH)₃ bound to a precursor's leftover group, in which what changes is the group that leaves", "Si–OH, with OH or CH₃ on the centre, in which what changes is the number of CH₃ groups on the centre", "Si(OH)₃–OH with each etchant"], "structures_ang": {"the separate cluster": ["O -0.570 -1.533 0.011", "Si 0.000 -0.001 0.001", "O -1.111 1.107 -0.460", "O 1.263 -0.134 -1.029", "O 0.416 0.558 1.480", "H -1.345 -1.737 0.555", "H -1.536 1.007 -1.324", "H 1.793 0.654 -1.218", "H 1.091 0.079 1.984"], "the reactants' complex": ["O 1.250 -1.005 -0.551", "Si 0.700 -1.674 0.851", "O -0.910 -1.890 0.749", "O 1.146 -0.775 2.138", "O 1.339 -3.175 1.028", "O -1.923 -0.401 -1.132", "N -1.080 -0.648 -2.212", "O 1.572 1.650 -0.578", "O -0.306 1.453 2.531", "O -1.098 1.844 -0.052", "H 1.459 -0.029 -0.556", "H -1.384 -1.328 0.050", "H -1.409 -1.451 -2.768", "H -1.474 1.006 -0.475", "H 2.286 -3.250 1.213", "H -0.112 -0.853 -1.878", "H -1.032 0.166 -2.845", "H 1.802 1.984 -1.458", "H 0.612 1.860 -0.460", "H -0.641 1.665 1.624", "H 0.642 0.067 2.314", "H -1.680 2.572 -0.314", "H 0.241 2.212 2.782"], "saddle 1": ["O -2.641 -2.374 -0.436", "Si -1.653 -1.012 -0.430", "O -1.773 -0.574 -2.023", "O -2.444 -0.014 0.645", "O -0.307 -1.783 0.097", "O -0.323 0.874 -0.513", "N -0.376 1.681 0.617", "O 1.795 0.856 2.240", "O 2.334 -0.888 0.212", "O 2.022 0.978 -1.714", "H -3.533 -2.243 -0.786", "H -1.367 0.290 -2.200", "H -3.123 -0.447 1.183", "H 0.564 -1.332 0.124", "H -0.328 2.678 0.364", "H -1.277 1.501 1.096", "H 0.406 1.460 1.281", "H 1.491 0.373 3.024", "H 2.085 0.158 1.605", "H 3.028 -1.558 0.127", "H 2.414 -0.290 -0.575", "H 1.903 0.674 -2.626", "H 1.100 0.992 -1.314"], "intermediate 1": ["O 1.748 0.212 -0.863", "Si 0.256 -0.551 -1.025", "O -0.188 -1.589 -2.266", "O -0.756 -0.475 0.313", "O -0.404 0.824 -1.872", "O 1.086 -2.055 -0.289", "N 1.924 -1.852 0.804", "O -0.146 -1.618 2.663", "O -2.338 1.728 0.849", "O -0.733 3.258 -0.781", "H 1.757 1.139 -1.141", "H 0.052 -2.517 -2.127", "H 1.357 -1.780 1.686", "H -0.519 2.389 -1.216", "H -1.242 0.651 -2.323", "H 2.471 -0.985 0.666", "H 2.572 -2.647 0.882", "H -0.507 -1.151 1.863", "H -0.073 -0.937 3.348", "H -3.223 1.709 0.454", "H -1.343 0.313 0.396", "H 0.087 3.535 -0.344", "H -1.838 2.399 0.324"], "saddle 2": ["O -2.055 -1.498 -1.582", "Si -0.733 -0.416 -1.442", "O -0.648 -0.129 -3.089", "O 0.221 -1.578 -0.681", "O 0.660 0.798 -1.189", "O -1.700 0.643 -0.470", "N -1.077 1.801 0.071", "O -0.757 0.866 2.829", "O 1.059 -0.994 1.858", "O 2.894 0.309 0.268", "H -2.785 -1.181 -2.131", "H 0.041 0.502 -3.339", "H -0.202 -2.450 -0.668", "H 0.084 1.554 -0.520", "H -1.638 2.614 -0.201", "H 1.492 0.531 -0.715", "H -1.080 1.691 1.100", "H -0.135 0.156 2.541", "H -1.546 0.395 3.135", "H 1.238 -1.791 2.380", "H 0.711 -1.311 0.988", "H 3.527 -0.315 -0.118", "H 2.431 -0.198 0.974"], "intermediate 2": ["O 1.200 -0.043 -0.770", "Si 0.099 -1.239 -0.405", "O -0.339 -2.478 -1.429", "O -0.895 -0.990 0.929", "O -1.141 -0.213 -1.431", "O 1.267 -2.254 0.437", "N 2.467 -1.610 0.877", "O 1.077 2.679 -1.053", "O -1.894 1.415 1.832", "O -1.606 2.218 -0.772", "H 2.018 -0.260 -0.250", "H 0.163 -3.292 -1.275", "H 1.528 3.068 -0.288", "H -1.347 0.763 -1.171", "H -1.989 -0.651 -1.606", "H 3.223 -2.266 0.662", "H 2.416 -1.560 1.899", "H -0.577 -1.459 1.716", "H 1.176 1.702 -0.942", "H -2.807 1.283 2.129", "H -1.581 0.521 1.551", "H -0.684 2.570 -0.834", "H -1.771 2.094 0.195"], "saddle 3": ["O -0.046 -0.735 0.301", "Si 0.478 0.477 -0.693", "O 1.998 0.308 -1.315", "O -0.183 1.971 -0.446", "O 1.563 1.115 1.112", "O -0.361 0.183 -2.153", "N -0.072 -1.018 -2.882", "O -1.708 -0.026 2.382", "O -0.106 2.105 2.966", "O -1.007 -2.845 -1.101", "H -0.448 -1.529 -0.140", "H 2.746 0.435 -0.715", "H -0.659 -0.946 -3.718", "H 0.965 1.554 1.783", "H -0.816 2.239 -1.130", "H 1.958 0.367 1.588", "H 0.895 -0.935 -3.217", "H -1.125 -0.345 1.652", "H -1.686 -0.728 3.050", "H -0.551 2.923 2.699", "H -0.780 1.388 2.844", "H -0.622 -2.340 -1.880", "H -0.434 -3.619 -0.987"], "the products' complex": ["O 0.570 -0.690 1.481", "Si 1.561 0.582 1.302", "O 2.899 0.497 2.240", "O 2.102 0.779 -0.213", "O -1.474 1.040 -1.143", "O 0.777 1.934 1.879", "N -0.473 2.242 1.233", "O -2.679 -1.309 -0.469", "O -0.187 -2.333 -0.508", "O 0.739 -0.408 -2.181", "H 0.370 -1.334 0.752", "H 2.796 0.453 3.202", "H 1.636 0.352 -0.980", "H -1.078 1.427 -0.319", "H -1.181 2.138 1.968", "H -0.716 0.658 -1.631", "H -0.417 3.247 1.043", "H -3.284 -1.553 -1.186", "H -2.325 -0.414 -0.719", "H -1.160 -2.127 -0.514", "H -0.101 -3.296 -0.440", "H 0.479 -1.262 -1.762", "H 1.146 -0.623 -3.034"], "saddle 4": ["O -0.209 1.266 -1.441", "Si 0.791 -0.071 -1.218", "O -0.611 -0.817 -0.257", "O 1.968 0.568 -2.292", "O 1.827 -0.152 0.088", "O 0.661 -1.467 -2.260", "N -0.208 -2.508 -1.850", "O 0.222 -0.828 2.310", "O -0.844 1.550 3.000", "O -1.827 2.207 0.545", "H 0.199 1.956 -1.985", "H -1.915 3.160 0.393", "H 2.776 0.043 -2.366", "H 1.455 -0.466 0.934", "H -0.667 -1.861 -0.835", "H -0.852 -2.707 -2.623", "H 0.355 -3.346 -1.667", "H 0.078 -1.518 2.975", "H -0.455 -0.944 0.711", "H -0.161 0.014 2.675", "H -0.161 2.196 3.236", "H -1.241 1.882 -0.185", "H -1.180 1.842 2.113"], "intermediate 3": ["O -2.210 0.448 -0.110", "Si -0.635 0.943 0.138", "O -0.558 -0.487 1.373", "O -0.285 1.917 1.451", "O 0.649 0.247 -0.681", "O -0.807 2.282 -1.014", "N 0.292 2.512 -1.900", "O -1.118 -2.867 0.400", "O 1.800 -0.813 2.549", "O 0.614 -2.308 -1.615", "H -2.638 0.931 -0.831", "H -0.825 -1.392 1.021", "H -0.208 2.851 1.207", "H 0.694 -1.372 -1.301", "H 1.490 -2.699 -1.478", "H 0.708 3.407 -1.626", "H 0.327 -0.598 1.827", "H -2.017 -2.939 0.044", "H -0.525 -2.802 -0.392", "H -0.125 2.666 -2.823", "H 2.509 -0.660 1.903", "H 1.959 -0.156 3.246", "H 0.910 0.893 -1.388"]}, "notes_on_the_results": {"doubts": ["For intermediate 3: a further imaginary mode of 108i cm⁻¹ remained, though it was pushed along that mode and relaxed again."]}, "run_times": ["search by a learned potential (OrbMol-v2) plus a model of solvation, 3 runs (11 to 23 atoms): 87 to 1,329 s each on 16 vCPUs (AMD EPYC).", "convergence of saddles, with the descents to their ends, by B3LYP-D4 in C-PCM water, in PySCF, 5 runs (23 atoms): 263 to 554 s each on 8 vCPUs (AMD EPYC).", "relaxation of the lowest candidates by B3LYP-D4 in C-PCM water, in PySCF, 6 runs (23 atoms): 208 to 352 s each on 8 vCPUs (AMD EPYC, Intel Xeon).", "vibrations by B3LYP-D4 in C-PCM water, in PySCF, 9 runs (23 atoms): 344 to 694 s each on 16 vCPUs (AMD EPYC, Intel Xeon).", "def2-TZVPD single points in PySCF, in four functionals in SMD water, and in ωB97M-V also in C-PCM and a vacuum, 15 runs (3 to 23 atoms): 18 to 1,012 s each on 4 vCPUs (AMD EPYC, Intel Xeon).", "search by a learned potential (OrbMol-v2) plus a model of solvation, 3 runs (3 to 9 atoms): 10 to 208 s each on 4 vCPUs (AMD EPYC).", "relaxation of the lowest candidates by B3LYP-D4 in C-PCM water, in PySCF, 5 runs (3 to 14 atoms): 17 to 138 s each on 4 vCPUs (AMD EPYC).", "vibrations by B3LYP-D4 in C-PCM water, in PySCF, 5 runs (3 to 14 atoms): 7 to 194 s each on 4 vCPUs (AMD EPYC, Intel Xeon)."]}